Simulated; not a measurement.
{"formula": "Cu5Au7", "space_group": "C2/m", "property": "orbital make-up of the electronic states", "method": {"name": "r²SCAN, with Löwdin's projections of the states", "program": "our DFT code", "known_error": "In our tests on 61 crystals, our DFT code and VASP agreed within 0.05 eV on a centre and 1 point on a share nine times in ten, but another choice of orbitals often changes a share by 10 to 60% of itself, and typically moves a centre by 0.1 eV, or by 0.3 for an early metal's d and 0.7 for a metal's p."}, "notes": ["Our DFT code projects the states on free atoms' orbitals, made orthogonal by Löwdin's method, and our own script averages over energy, so counts and shares are approximate.", "A shell's centre is the mean energy of the middle 80% of its filled states, over all its element's atoms, and its marks are the means around their 10% and 90% points. Its count includes its share of the bonds, so a formally empty shell has one too.", "Energies are from the Fermi level, and states are counted down to −12 eV. A shell may have gaps between its marks, so its centre is a mean and needn't be a level. Weight in a distant band can pull a mark far out, and the centre too.", "Densities of states are of both spins, and are converged to about 5%, except beside narrow peaks and in dips. Those at the Fermi level are averaged over about 0.1 eV, so beside a steep edge they take in its tail.", "These states are calculated without spin–orbit coupling, which would split Au 5d."], "caution": "Some of these results are doubtful; see the notes after them.", "structure": {"cell": {"a": 13.93, "b": 2.842, "c": 10.948, "beta": 123.12}, "sites": [["Cu", "2a", 0, 0, 0], ["Cu", "4i", 0.1694, 0, 0.4957], ["Cu", "4i", 0.2834, 0, 0.2816], ["Au", "2d", 0, 0.5, 0.5], ["Au", "4i", 0.0725, 0, 0.7621], ["Au", "4i", 0.3268, 0, 0.9667], ["Au", "4i", 0.3851, 0, 0.7431]], "relaxed_in": "r²SCAN", "starting_structure": "a calculated one from the Alexandria database"}, "values": {"filled_shells": {"Cu 3d": {"electrons_per_atom": 9.8, "centre_eV": -2.53, "lower_mark_eV": -4.4, "upper_mark_eV": -1.7}, "Au 5d": {"electrons_per_atom": 9.8, "centre_eV": -4.64, "lower_mark_eV": -6.5, "upper_mark_eV": -2.3}}, "states_at_the_fermi_level_per_eV_per_atom": 0.27, "mean_states_per_eV_per_atom_in_ranges_from_the_fermi_level": {"−1.5 to 0 eV": 0.31, "−0.3 to 0 eV": 0.27, "0 to 0.3 eV": 0.29, "0 to 1.5 eV": 0.27}, "shares_at_the_fermi_level_percent": {"Au 5d": 17, "Cu 3d": 15, "the rest": 68}, "states_at_the_fermi_level_per_eV_per_atom_of_its_element": {"Cu 3d": 0.095, "Au 5d": 0.079}}, "ground_state": {"method": "r²SCAN", "program": "our DFT code", "energy_above_hull_meV_per_atom": 32, "magnetic_order": "none"}, "notes_on_the_results": {"notes": ["Within 1.5 eV of the Fermi level the density of states, per eV and atom and averaged over about 0.1 eV, is highest (0.58) at the lower end of that range. Within 1.5 eV of the Fermi level it is lowest (0.25) at +1.30 eV.", "The rest of the states lies in shells that aren't named, such as most elements' outer s, or in no orbital, as between the atoms. At the Fermi level it is so large that the named shells are a poor description. Most metals' empty p shells aren't projected on, so their neighbours' counts and shares take in part of that weight."]}, "run_times": {"this_property": ["Our DFT code, r²SCAN single point with density of states (12 atoms, 13×13×13 k-mesh, 24×24×24 k-mesh for the density of states): 8.1 min on 16 vCPUs (Intel Xeon)."]}}